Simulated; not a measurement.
{"formula": "CaBr2·2H2O", "space_group": "C2/m", "property": "band gap", "method": {"name": "HSE06, without phonons or spin–orbit coupling, but for the values that name the coupling", "program": "dft", "known_error": "In our tests on crystals other than halides to which it gave 4 to 6 eV, HSE06 missed 14 measured band gaps by 0.4 eV on average, nearly always too narrow, and 28 edges of absorption by as much, either way."}, "notes": ["Coordinates of k are in the reciprocal axes of the conventional cell."], "structure": {"cell": {"a": 7.867, "b": 9.093, "c": 4.161, "beta": 97.57}, "sites": [["Ca", "2a", 0, 0, 0], ["O", "4g", 0, 0.2535, 0], ["H", "8j", 0.0718, 0.3181, 0.1469], ["Br", "4i", 0.2573, 0, 0.5556]], "relaxed_in": "r²SCAN+rVV10", "starting_structure": "a calculated one, made by putting other elements into a structure from the Materials Project or the Crystallography Open Database and relaxing it with the learned potential PET-OMat"}, "values": {"band_gap_eV": 5.93, "gap_type": "direct", "valence_top_at": "Γ", "conduction_bottom_at": "Γ", "least_direct_gap_eV": 5.93, "band_gap_with_spin_orbit_eV": 5.85}, "ground_state": {"method": "r²SCAN+rVV10", "program": "dft", "energy_above_hull_meV_per_atom": 11, "band_gap_eV": 5.23, "magnetic_order": "none"}, "notes_on_the_results": {"notes": ["The valence bands are as high at the zone-boundary point k = (0, 1, 0), to within 0.01 eV.", "The gap with spin–orbit coupling is HSE06's, less the 0.08 eV that the coupling takes from the gap in r²SCAN on this structure."]}, "run_times": {"this_property": ["HSE06 single point with band energies (9 atoms, 36 k-points, bands at 5 k-points): 11 s on 16 vCPUs (AMD EPYC).", "r²SCAN single point, 2 runs (9 atoms): 4 s (75 k-points) and 6 s (256 k-points) on 4 vCPUs (AMD EPYC).", "r²SCAN single point with band energies, 2 runs (9 atoms, 75 k-points): 3 s (bands at 11 k-points) and 11 s (bands at 129 k-points) on 4 vCPUs (AMD EPYC).", "r²SCAN+SOC single point with band energies (9 atoms, 75 k-points, with a search for the band edges over many further k-points): 12 s on 16 vCPUs (AMD EPYC).", "Together these used 7.7 vCPU-minutes.", "Of these, the runs added for a study of the band edges with spin–orbit coupling (methods run: r²SCAN, r²SCAN+SOC) used 4.8 vCPU-minutes.", "A calculation may also rest on runs that weren't added for it."]}}